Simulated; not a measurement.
{"formula": "Mg4CuGa", "space_group": "C2/c", "property": "electric field gradients and quadrupole couplings", "method": {"name": "r²SCAN", "program": "dft", "known_error": "In our tests on 74 crystals, 83 quadrupole couplings of various elements lay typically 10% from the measured ones, and within 25% four times in five, though small ones can be far off."}, "notes": ["The gradients are for atoms at rest. Vzz is the tensor's principal value of largest size. A coupling is the size of eQVzz/h, for the isotope's tabulated quadrupole moment Q (Stone, IAEA, INDC(NDS)-0833, 2021). A site's number counts its element's sites in the structure's order."], "caution": "Some of these results are doubtful; see the notes after them.", "structure": {"cell": {"a": 7.933, "b": 12.23, "c": 5.121, "beta": 111.37}, "sites": [["Mg", "8f", 0.1147, 0.1782, 0.0662], ["Mg", "8f", 0.2034, 0.4223, 0.3379], ["Cu", "4e", 0, 0.0027, 0.25], ["Ga", "4e", 0, 0.6274, 0.25]], "relaxed_in": "r²SCAN", "starting_structure": "a calculated one from the Alexandria database"}, "values": {"sites": {"Mg1": {"Vzz_1e21_V_per_m2": -1.23, "asymmetry": 0.27, "isotope": "25Mg", "quadrupole_coupling_size_MHz": 5.92, "highest_NQR_line_MHz": 1.75}, "Mg2": {"Vzz_1e21_V_per_m2": -1.0, "asymmetry": 0.62, "isotope": "25Mg", "quadrupole_coupling_size_MHz": 4.81, "highest_NQR_line_MHz": 1.35}, "Cu": {"Vzz_1e21_V_per_m2": -3.67, "asymmetry": 0.64, "Vzz_axis": "along c (towards a neighbouring Cu)", "isotope": "63Cu", "quadrupole_coupling_size_MHz": 19.5, "highest_NQR_line_MHz": 10.4}, "Ga": {"Vzz_1e21_V_per_m2": 3.54, "asymmetry": 0.15, "isotope": "69Ga", "quadrupole_coupling_size_MHz": 14.6, "highest_NQR_line_MHz": 7.34}}}, "ground_state": {"method": "r²SCAN", "program": "dft", "energy_above_hull_meV_per_atom": 46, "magnetic_order": "none"}, "notes_on_the_results": {"notes": ["By Löwdin's projections, Cu's d orbitals hold 9.85 electrons, and dxy + dx²−y² − (dxz + dyz)/2 − dz² is +0.02, with z along the axis of Vzz. These counts move charge from anions to cations, so they compare only between sites with like neighbours, and to about 0.03 electron. A positive imbalance makes Vzz more positive, but uneven p orbitals, which aren't counted, often outweigh it.", "At Mg1, Mg2 and Ga, a coarser mesh of k-points may change the gradient by up to a quarter, or by 0.04 × 10²¹ V/m² where it is small.", "The remaining notes are on the crystal's structure and ground state.", "Another structure of this formula, one from Alexandria in space group I422, lies 22 meV per atom below the crystal."]}, "run_times": {"this_property": ["r²SCAN single point with electric field gradients, 2 runs (12 atoms): 23 s (384 k-points) and 31 s (896 k-points) on 16 vCPUs (Intel Xeon).", "r²SCAN single point (12 atoms, 384 k-points): 19 s on 16 vCPUs (Intel Xeon).", "Together these used 19 vCPU-minutes."]}}